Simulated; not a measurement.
{"pair": "Si–Re", "atomic_numbers": [14, 75], "series": ["Short-range repulsion between Si and another atom", "Short-range repulsion between Re and another atom"], "about": "The energy of two neutral atoms as they're pushed together, over that of the separate atoms in the same method. It sets how an ion scatters and slows in plasma etching, sputtering and implantation. Each value is that of the lowest electronic state found with the nuclei at rest. A real collision can be too fast to stay in that state, and can eject electrons, and in a solid the neighbours change the last few eV.", "method": "All-electron calculations in PySCF, spin-unrestricted, with scalar relativity (spin-free X2C), Gaussian nuclei, density fitting and no spin–orbit coupling. The basis is Dyall's uncontracted all-electron triple-zeta one, to which we added even-tempered diffuse functions, and d and f functions in its gaps. It has no counterpoise correction. Of the functionals, r²SCAN is the main one, and only ωB97M-V has a term for dispersion.", "search": "At each distance r²SCAN searched the spins and the numbers of filled σ, π, δ and φ orbitals, in the like double-zeta basis, with real orbitals and the symmetry C2v. It moved one electron at a time, tried the neighbouring distances' configurations and orbitals, and tried opposite spins on the two atoms. The other methods ranked up to twelve of its configurations within 2 eV of its lowest, in that basis. Its own lowest few and each of theirs were then run in the triple-zeta basis, where each method gives its lowest. They all start from r²SCAN's orbitals, so they can miss a state that it puts higher or lacks, as where Hartree–Fock would part the two spins further, or slide into another of the same symmetry. No solution's stability was tested, so one may be a saddle point, and too high. For each free atom, up to eight within 2 eV were run in every method. A d-block atom was also run from every high-spin filling of its s and d orbitals, and of their hybrids. Under about 100 eV, Hartree–Fock then made a like search of its own for the pair, and gives the lower of its two results. MP2 and CCSD(T) weren't run on that search's states.", "correlated_methods": "CCSD(T) is unrestricted MP2 in the triple-zeta basis, plus the difference between CCSD(T) and MP2 in the double-zeta one, without its highest empty orbitals. For the pair it's the lowest over the configurations that are lowest in r²SCAN, ωB97M-V or MP2. A run with an amplitude over 0.6 has broken down, and isn't counted, for the pair or for an atom. CCSD(T) also needs the same Hartree–Fock determinant in both bases. So under 100 eV it isn't given where a jump in the difference between their MP2 correlation energies suggests otherwise, as at about 0.2% of points. MP2 and CCSD(T) correlate the outer 31 of the 89 electrons, and are given only at distances where a gap still lies between those and the rest. In MP2 tests of four heavy pairs that freeze shallow shells, that raised the repulsion by up to 4% at 20 to 110 eV, and by up to 16% at a few eV.", "formulas": "ZBL, Kr–C and Molière aren't calculations of this pair. They're the general screened Coulomb formulas that simulators of sputtering and implantation use, with the last two on Firsov's screening length, as in SDTrimSP's manual (Mutzke et al., report IPP 2019-02).", "numerical_checks": "A sample of 89 pairs was searched again, about twice as widely. Atoms with open d shells are the hardest to search, and there is one such atom in 39 of those pairs, and two in 14. Of the sample's 1845 distances, the second search was over 0.05 eV lower at 5 (at worst by 0.08 eV, for Mg–La at 2.2 Å, or 4% of its energy of 2.11 eV), and the first at 4 (at worst by 0.12 eV, for Br–Zr at 2 Å, or 7.1% of its energy of -1.67 eV). At 24 test geometries of 12 pairs, a much finer grid, exact integrals on the same density, and dropping fewer nearly dependent functions each moved r²SCAN's repulsion by at most 0.004 eV, and at most 0.7%.", "lab_check": "This sort of pair hasn't been checked against measurements, which we have only for pairs of noble gases. Pairs of noble gases missed our check against 26 curves of 14 pairs, which were fitted to the scattering of fast beams between 1954 and 1974, and mostly come from one review (Leonas, Sov. Phys. Usp. 15, 266 (1973)). At the middles of those curves, from 0.4 to 78 eV, r²SCAN's closest approach is off by a mean 5.4% (the mark was 5%, the signed mean is +3.7% and the worst 13%), CCSD(T)'s by 5.4% and the ZBL formula's by 9.7%. In its changes between pairs, of a mean 0.61 Å, r²SCAN is off by 21% (the mark was a third), with the right sign in 219 of the 222 over 0.1 Å.", "doubts": ["All the methods lack spin–orbit coupling, which is strong in Re. In rough tests of six pairs with W, Pt, Pb or Bi (smeared r²SCAN without spin, in the double-zeta basis), it raised the repulsion by 8 to 48% at 2 to 5 eV, and moved it by up to 5% near 35 eV, and by at most 0.6% over 200 eV. So the last few eV are probably too low, and the free atom's spin needn't be the real one's.", "Some of these results are doubtful; see the notes after them."], "free_atoms_in_r²SCAN": {"Si": {"spin": 2, "highest_filled_level_eV": -4.9}, "Re": {"spin": 5, "highest_filled_level_eV": -4.91}}, "energies_eV": [{"distance_Å": 0.25, "r²SCAN": 9799.4, "LDA": 9784.5, "PBE0": 9796.3, "ωB97M-V": 9799.9, "Hartree–Fock": 9802.7, "MP2": 9806.5, "CCSD(T)": 9806.1, "ZBL": 10598.4, "Kr–C": 9940.4, "Molière": 10054.2}, {"distance_Å": 0.3, "r²SCAN": 6239.1, "LDA": 6226.8, "PBE0": 6237.1, "ωB97M-V": 6239.9, "Hartree–Fock": 6243.7, "MP2": 6246.4, "CCSD(T)": 6246.4, "ZBL": 6841.6, "Kr–C": 6417.9, "Molière": 6753.8}, {"distance_Å": 0.35, "r²SCAN": 4179.3, "LDA": 4168.3, "PBE0": 4177.8, "ωB97M-V": 4180.2, "Hartree–Fock": 4185.1, "ZBL": 4612.1, "Kr–C": 4317.7, "Molière": 4745.2}, {"distance_Å": 0.4, "r²SCAN": 2907.7, "LDA": 2897.6, "PBE0": 2906.5, "ωB97M-V": 2908.8, "Hartree–Fock": 2914.5, "ZBL": 3216.2, "Kr–C": 2998.2, "Molière": 3439.8}, {"distance_Å": 0.45, "r²SCAN": 2067.9, "LDA": 2059.2, "PBE0": 2067.0, "ωB97M-V": 2069.0, "Hartree–Fock": 2074.3, "ZBL": 2304.6, "Kr–C": 2135.7, "Molière": 2549.7}, {"distance_Å": 0.5, "r²SCAN": 1490.2, "LDA": 1482.8, "PBE0": 1489.5, "ωB97M-V": 1491.3, "Hartree–Fock": 1495.7, "ZBL": 1688.4, "Kr–C": 1553.8, "Molière": 1921.3}, {"distance_Å": 0.6, "r²SCAN": 815.4, "LDA": 809.7, "PBE0": 815.2, "ωB97M-V": 816.5, "Hartree–Fock": 820.5, "MP2": 817.9, "CCSD(T)": 818.6, "ZBL": 954.6, "Kr–C": 865.5, "Molière": 1129.5}, {"distance_Å": 0.7, "r²SCAN": 480.6, "LDA": 475.8, "PBE0": 480.8, "ωB97M-V": 481.8, "Hartree–Fock": 486.4, "MP2": 482.6, "CCSD(T)": 483.3, "ZBL": 568.8, "Kr–C": 508.1, "Molière": 685.5}, {"distance_Å": 0.8, "r²SCAN": 296.9, "LDA": 292.7, "PBE0": 297.2, "ωB97M-V": 298.1, "Hartree–Fock": 303.4, "MP2": 298.5, "CCSD(T)": 299.4, "ZBL": 352.3, "Kr–C": 310.1, "Molière": 425.3}, {"distance_Å": 0.9, "r²SCAN": 185.7, "LDA": 182.0, "PBE0": 186.1, "ωB97M-V": 186.8, "Hartree–Fock": 192.3, "MP2": 186.8, "CCSD(T)": 188.0, "ZBL": 224.9, "Kr–C": 194.8, "Molière": 268.2}, {"distance_Å": 1.0, "r²SCAN": 116.4, "LDA": 113.1, "PBE0": 116.7, "ωB97M-V": 117.2, "Hartree–Fock": 122.5, "MP2": 117.0, "CCSD(T)": 118.2, "ZBL": 147.2, "Kr–C": 125.1, "Molière": 171.3}, {"distance_Å": 1.1, "r²SCAN": 73.46, "LDA": 70.59, "PBE0": 73.75, "ωB97M-V": 74.16, "Hartree–Fock": 79.14, "MP2": 73.81, "CCSD(T)": 74.92, "ZBL": 98.4, "Kr–C": 81.66, "Molière": 110.5}, {"distance_Å": 1.2, "r²SCAN": 46.79, "LDA": 44.37, "PBE0": 47.19, "ωB97M-V": 47.45, "Hartree–Fock": 51.83, "MP2": 47.27, "CCSD(T)": 48.13, "ZBL": 67.04, "Kr–C": 53.98, "Molière": 71.85}, {"distance_Å": 1.3, "r²SCAN": 29.48, "LDA": 27.44, "PBE0": 29.96, "ωB97M-V": 30.2, "Hartree–Fock": 34.03, "MP2": 29.98, "CCSD(T)": 30.77, "ZBL": 46.46, "Kr–C": 36.04, "Molière": 47.06}, {"distance_Å": 1.4, "r²SCAN": 17.97, "LDA": 15.96, "PBE0": 18.19, "ωB97M-V": 18.39, "Hartree–Fock": 22.44, "MP2": 18.15, "CCSD(T)": 18.88, "ZBL": 32.7, "Kr–C": 24.26, "Molière": 31.01}, {"distance_Å": 1.5, "r²SCAN": 10.09, "LDA": 8.314, "PBE0": 10.3, "ωB97M-V": 10.57, "Hartree–Fock": 14.34, "MP2": 10.28, "CCSD(T)": 11.05, "ZBL": 23.36, "Kr–C": 16.43, "Molière": 20.54}, {"distance_Å": 1.6, "r²SCAN": 4.648, "LDA": 3.188, "PBE0": 4.993, "ωB97M-V": 5.358, "Hartree–Fock": 8.97, "MP2": 4.976, "CCSD(T)": 5.675, "ZBL": 16.9, "Kr–C": 11.19, "Molière": 13.66}, {"distance_Å": 1.8, "r²SCAN": -1.241, "LDA": -2.412, "PBE0": -0.792, "ωB97M-V": -0.21, "Hartree–Fock": 3.075, "MP2": -0.57, "CCSD(T)": -0.245, "ZBL": 9.164, "Kr–C": 5.256, "Molière": 6.114}, {"distance_Å": 2.0, "r²SCAN": -3.393, "LDA": -4.439, "PBE0": -2.931, "ωB97M-V": -2.267, "Hartree–Fock": 0.324, "MP2": -2.045, "CCSD(T)": -2.41, "ZBL": 5.168, "Kr–C": 2.502, "Molière": 2.771}], "closest_approach": {"about": "The turning point of a head-on collision with that energy in the centre-of-mass frame, by interpolating each method's energies.", "values": [{"energy_eV": 1, "distance_Å": {"r²SCAN": 1.7, "LDA": 1.659, "PBE0": 1.715, "ωB97M-V": 1.736, "Hartree–Fock": 1.915, "MP2": 1.714, "CCSD(T)": 1.738, "ZBL": 2.635, "Kr–C": 2.251, "Molière": 2.261}, "formulas'_errors_in_%_of_r²SCAN's_distance": {"ZBL": 55.0, "Kr–C": 32.4, "Molière": 33.0}, "of_the_methods_but_Hartree–Fock": {"spread_in_%_of_r²SCAN's_distance": 4.7, "against_ZBL": "all stop the atoms closer together"}}, {"energy_eV": 3, "distance_Å": {"r²SCAN": 1.64, "LDA": 1.605, "PBE0": 1.651, "ωB97M-V": 1.663, "Hartree–Fock": 1.803, "MP2": 1.649, "CCSD(T)": 1.668, "ZBL": 2.201, "Kr–C": 1.951, "Molière": 1.98}, "formulas'_errors_in_%_of_r²SCAN's_distance": {"ZBL": 34.2, "Kr–C": 18.9, "Molière": 20.7}, "of_the_methods_but_Hartree–Fock": {"spread_in_%_of_r²SCAN's_distance": 3.9, "against_ZBL": "all stop the atoms closer together"}}, {"energy_eV": 10, "distance_Å": {"r²SCAN": 1.501, "LDA": 1.474, "PBE0": 1.505, "ωB97M-V": 1.509, "Hartree–Fock": 1.578, "MP2": 1.504, "CCSD(T)": 1.517, "ZBL": 1.771, "Kr–C": 1.629, "Molière": 1.677}, "formulas'_errors_in_%_of_r²SCAN's_distance": {"ZBL": 17.9, "Kr–C": 8.5, "Molière": 11.7}, "of_the_methods_but_Hartree–Fock": {"spread_in_%_of_r²SCAN's_distance": 2.8, "against_ZBL": "all stop the atoms closer together"}}, {"energy_eV": 30, "distance_Å": {"r²SCAN": 1.296, "LDA": 1.282, "PBE0": 1.3, "ωB97M-V": 1.301, "Hartree–Fock": 1.33, "MP2": 1.3, "CCSD(T)": 1.305, "ZBL": 1.425, "Kr–C": 1.346, "Molière": 1.408}, "formulas'_errors_in_%_of_r²SCAN's_distance": {"ZBL": 9.9, "Kr–C": 3.8, "Molière": 8.6}, "of_the_methods_but_Hartree–Fock": {"spread_in_%_of_r²SCAN's_distance": 1.8, "against_ZBL": "all stop the atoms closer together"}}, {"energy_eV": 100, "distance_Å": {"r²SCAN": 1.033, "LDA": 1.026, "PBE0": 1.033, "ωB97M-V": 1.035, "Hartree–Fock": 1.046, "MP2": 1.034, "CCSD(T)": 1.036, "ZBL": 1.096, "Kr–C": 1.052, "Molière": 1.123}, "formulas'_errors_in_%_of_r²SCAN's_distance": {"ZBL": 6.1, "Kr–C": 1.9, "Molière": 8.7}, "of_the_methods_but_Hartree–Fock": {"spread_in_%_of_r²SCAN's_distance": 1.0, "against_ZBL": "all stop the atoms closer together"}}, {"energy_eV": 300, "distance_Å": {"r²SCAN": 0.798, "LDA": 0.795, "PBE0": 0.798, "ωB97M-V": 0.799, "Hartree–Fock": 0.802, "MP2": 0.799, "CCSD(T)": 0.8, "ZBL": 0.835, "Kr–C": 0.807, "Molière": 0.875}, "formulas'_errors_in_%_of_r²SCAN's_distance": {"ZBL": 4.7, "Kr–C": 1.1, "Molière": 9.7}, "of_the_methods_but_Hartree–Fock": {"spread_in_%_of_r²SCAN's_distance": 0.6, "against_ZBL": "all stop the atoms closer together"}}, {"energy_eV": 1000, "distance_Å": {"r²SCAN": 0.565, "LDA": 0.564, "PBE0": 0.565, "ωB97M-V": 0.565, "Hartree–Fock": 0.565, "ZBL": 0.591, "Kr–C": 0.574, "Molière": 0.624}, "formulas'_errors_in_%_of_r²SCAN's_distance": {"ZBL": 4.7, "Kr–C": 1.7, "Molière": 10.5}, "of_the_methods_but_Hartree–Fock": {"spread_in_%_of_r²SCAN's_distance": 0.2, "against_ZBL": "all stop the atoms closer together"}}, {"energy_eV": 3000, "distance_Å": {"r²SCAN": 0.3956, "LDA": 0.3951, "PBE0": 0.3955, "ωB97M-V": 0.3956, "Hartree–Fock": 0.3959, "ZBL": 0.4101, "Kr–C": 0.3999, "Molière": 0.4224}, "formulas'_errors_in_%_of_r²SCAN's_distance": {"ZBL": 3.7, "Kr–C": 1.1, "Molière": 6.8}, "of_the_methods_but_Hartree–Fock": {"spread_in_%_of_r²SCAN's_distance": 0.1, "against_ZBL": "all stop the atoms closer together"}}]}, "momentum_transfer_cross_section": {"about": "The classical scattering integral of 1 − cos θ over the impact area, at that energy in the centre-of-mass frame, by our own quadrature. A calculated curve counts only where it's positive, so the pair's attraction is left out. The nuclear stopping is the energy that the moving atom loses to one at rest, integrated over the impact area, and so is that area times half its loss in a head-on collision. It's for the elements' mean masses, and leaves out electronic stopping.", "values": [{"energy_eV": 100, "area_Å²": {"r²SCAN": 3.92, "LDA": 3.86, "PBE0": 3.93, "ωB97M-V": 3.93, "Hartree–Fock": 4.03, "MP2": 3.93, "CCSD(T)": 3.95, "ZBL": 4.43, "Kr–C": 4.05, "Molière": 4.55}, "formulas'_errors_in_%_of_r²SCAN's_area": {"ZBL": 12.9, "Kr–C": 3.4, "Molière": 16.1}, "nuclear_stopping": {"Si on Re": {"energy_in_the_laboratory_eV": 115, "eV_Å²": {"r²SCAN": 103.0, "ZBL": 116.0}}, "Re on Si": {"energy_in_the_laboratory_eV": 763, "eV_Å²": {"r²SCAN": 681.0, "ZBL": 769.0}}}}, {"energy_eV": 300, "area_Å²": {"r²SCAN": 2.42, "LDA": 2.4, "PBE0": 2.42, "ωB97M-V": 2.42, "Hartree–Fock": 2.45, "MP2": 2.43, "CCSD(T)": 2.43, "ZBL": 2.64, "Kr–C": 2.46, "Molière": 2.87}, "formulas'_errors_in_%_of_r²SCAN's_area": {"ZBL": 9.1, "Kr–C": 1.8, "Molière": 18.4}, "nuclear_stopping": {"Si on Re": {"energy_in_the_laboratory_eV": 345, "eV_Å²": {"r²SCAN": 190.0, "ZBL": 208.0}}, "Re on Si": {"energy_in_the_laboratory_eV": 2289, "eV_Å²": {"r²SCAN": 1260.0, "ZBL": 1380.0}}}}, {"energy_eV": 1000, "area_Å²": {"r²SCAN": 1.26, "LDA": 1.26, "PBE0": 1.26, "ωB97M-V": 1.26, "Hartree–Fock": 1.27, "ZBL": 1.38, "Kr–C": 1.3, "Molière": 1.54}, "formulas'_errors_in_%_of_r²SCAN's_area": {"ZBL": 9.4, "Kr–C": 2.9, "Molière": 22.1}, "nuclear_stopping": {"Si on Re": {"energy_in_the_laboratory_eV": 1151, "eV_Å²": {"r²SCAN": 331.0, "ZBL": 362.0}}, "Re on Si": {"energy_in_the_laboratory_eV": 7630, "eV_Å²": {"r²SCAN": 2190.0, "ZBL": 2400.0}}}}, {"energy_eV": 3000, "area_Å²": {"r²SCAN": 0.643, "LDA": 0.641, "PBE0": 0.642, "ωB97M-V": 0.643, "Hartree–Fock": 0.643, "ZBL": 0.694, "Kr–C": 0.658, "Molière": 0.76}, "formulas'_errors_in_%_of_r²SCAN's_area": {"ZBL": 8.1, "Kr–C": 2.5, "Molière": 18.2}, "nuclear_stopping": {"Si on Re": {"energy_in_the_laboratory_eV": 3452, "eV_Å²": {"r²SCAN": 505.0, "ZBL": 546.0}}, "Re on Si": {"energy_in_the_laboratory_eV": 22890, "eV_Å²": {"r²SCAN": 3350.0, "ZBL": 3620.0}}}}]}, "electronic_states": {"about": "In r²SCAN. The screening is the energy as a share of the bare nuclei's repulsion. The spin is the excess of electrons with one spin over those with the other, or 2S. Where S² is well over S(S + 1), the determinant mixes several spin states, and its spin needn't be the true ground state's. Other methods' spins are given where their lowest configuration's differs. A dipole is positive if the second atom's end is. The next configuration's energy is over the lowest's, and is given only where one that was run lies within 1 eV. It has to differ in its numbers of σ, π, δ or φ electrons, or of doubly filled orbitals.", "values": [{"distance_Å": 0.25, "screening": 0.162, "electrons": "33 σ, 36 π, 16 δ, 4 φ", "spin": 1, "S²": 0.75, "highest_filled_level_eV": -5.13, "dipole_D": 1.03, "starts_tried": 5}, {"distance_Å": 0.3, "screening": 0.124, "electrons": "33 σ, 36 π, 16 δ, 4 φ", "spin": 1, "S²": 0.75, "highest_filled_level_eV": -3.55, "dipole_D": -0.2, "starts_tried": 6}, {"distance_Å": 0.35, "screening": 0.0967, "electrons": "32 σ, 37 π, 16 δ, 4 φ", "spin": 1, "S²": 0.76, "highest_filled_level_eV": -3.11, "dipole_D": -1.18, "next_configuration_eV": 0.42, "starts_tried": 6}, {"distance_Å": 0.4, "screening": 0.0769, "electrons": "33 σ, 36 π, 16 δ, 4 φ", "spin": 1, "S²": 0.76, "highest_filled_level_eV": -3.27, "dipole_D": -0.98, "next_configuration_eV": 0.73, "starts_tried": 8}, {"distance_Å": 0.45, "screening": 0.0615, "electrons": "33 σ, 36 π, 16 δ, 4 φ", "spin": 1, "S²": 0.75, "highest_filled_level_eV": -5.15, "dipole_D": -0.51, "starts_tried": 8}, {"distance_Å": 0.5, "screening": 0.0493, "electrons": "33 σ, 36 π, 16 δ, 4 φ", "spin": 1, "S²": 0.76, "highest_filled_level_eV": -4.75, "dipole_D": 1.58, "starts_tried": 6}, {"distance_Å": 0.6, "screening": 0.0324, "electrons": "33 σ, 36 π, 16 δ, 4 φ", "spin": 1, "S²": 0.76, "highest_filled_level_eV": -4.57, "dipole_D": 1.61, "starts_tried": 6}, {"distance_Å": 0.7, "screening": 0.0223, "electrons": "33 σ, 36 π, 16 δ, 4 φ", "spin": 1, "S²": 0.77, "highest_filled_level_eV": -4.38, "dipole_D": 0.85, "next_configuration_eV": 0.81, "starts_tried": 7}, {"distance_Å": 0.8, "screening": 0.0157, "electrons": "33 σ, 36 π, 16 δ, 4 φ", "spin": 1, "S²": 0.77, "highest_filled_level_eV": -4.27, "dipole_D": 0.53, "next_configuration_eV": 0.8, "starts_tried": 6}, {"distance_Å": 0.9, "screening": 0.0111, "electrons": "33 σ, 36 π, 16 δ, 4 φ", "spin": 1, "S²": 0.76, "highest_filled_level_eV": -4.31, "dipole_D": 0.84, "starts_tried": 11}, {"distance_Å": 1.0, "screening": 0.0077, "electrons": "33 σ, 36 π, 16 δ, 4 φ", "spin": 1, "S²": 0.76, "highest_filled_level_eV": -4.42, "dipole_D": 1.25, "starts_tried": 15}, {"distance_Å": 1.1, "screening": 0.00534, "electrons": "33 σ, 36 π, 16 δ, 4 φ", "spin": 1, "S²": 0.76, "highest_filled_level_eV": -4.18, "dipole_D": 1.52, "next_configuration_eV": 0.72, "starts_tried": 14}, {"distance_Å": 1.2, "screening": 0.00371, "electrons": "34 σ, 36 π, 15 δ, 4 φ", "spin": 1, "S²": 0.87, "highest_filled_level_eV": -4.11, "dipole_D": 1.89, "spin_in_other_methods": {"Hartree–Fock": 3}, "next_configuration_eV": 0.33, "starts_tried": 42}, {"distance_Å": 1.3, "screening": 0.00253, "electrons": "34 σ, 36 π, 15 δ, 4 φ", "spin": 3, "S²": 3.77, "highest_filled_level_eV": -4.31, "dipole_D": -1.08, "spin_in_other_methods": {"LDA": 1}, "next_configuration_eV": 0.1, "starts_tried": 47}, {"distance_Å": 1.4, "screening": 0.00166, "electrons": "35 σ, 36 π, 14 δ, 4 φ", "spin": 3, "S²": 3.77, "highest_filled_level_eV": -4.23, "dipole_D": -0.53, "next_configuration_eV": 0.21, "starts_tried": 36}, {"distance_Å": 1.5, "screening": 0.001, "electrons": "35 σ, 36 π, 14 δ, 4 φ", "spin": 3, "S²": 3.78, "highest_filled_level_eV": -4.18, "dipole_D": 0.13, "next_configuration_eV": 0.7, "starts_tried": 40}, {"distance_Å": 1.6, "screening": 0.000492, "electrons": "35 σ, 36 π, 14 δ, 4 φ", "spin": 3, "S²": 3.78, "highest_filled_level_eV": -4.59, "dipole_D": 0.9, "starts_tried": 32}, {"distance_Å": 1.8, "screening": -0.000148, "electrons": "35 σ, 36 π, 14 δ, 4 φ", "spin": 3, "S²": 3.79, "highest_filled_level_eV": -5.06, "dipole_D": 1.76, "starts_tried": 32}, {"distance_Å": 2.0, "screening": -0.000449, "electrons": "35 σ, 36 π, 14 δ, 4 φ", "spin": 3, "S²": 3.87, "highest_filled_level_eV": -5.3, "dipole_D": 2.08, "starts_tried": 29}]}, "convergence_with_the_basis": [{"distance_Å": 0.4, "r²SCAN_eV": {"double_zeta": 2936.9, "triple_zeta": 2907.7, "quadruple_zeta": 2903.8}, "triple_over_quadruple_in_%": 0.1}, {"distance_Å": 0.8, "r²SCAN_eV": {"double_zeta": 301.5, "triple_zeta": 296.9, "quadruple_zeta": 296.1}, "triple_over_quadruple_in_%": 0.3}, {"distance_Å": 1.3, "r²SCAN_eV": {"double_zeta": 30.07, "triple_zeta": 29.48, "quadruple_zeta": 29.32}, "triple_over_quadruple_in_%": 0.6}, {"distance_Å": 1.6, "r²SCAN_eV": {"double_zeta": 4.827, "triple_zeta": 4.648, "quadruple_zeta": 4.606}, "triple_over_quadruple_in_%": 0.9}], "against_VASP": {"about": "How close VASP's PAW files can come. These are other runs than those above: r²SCAN without spin and with Fermi smearing of 0.3 eV, for the pair and its atoms, so that both codes treat spin and occupations alike. The values are free energies. VASP had its PBE-made files, a cubic box of 11 Å and the stated cutoff. Its error is against PySCF with all electrons, and includes those of its frozen cores, its overlapping spheres, its cutoff and its box, and that of PySCF's basis. The box's reached 3.5% in tests with Cs, at 3 eV. VASP's error is given as a percentage only where the all-electron repulsion is over 3 eV. A null is a run that didn't converge or finish, as VASP's may not where its spheres overlap far.", "values": [{"distance_Å": 0.9, "all_electrons_eV": 182.6, "VASP_eV": {"Si and Re at 400 eV": 70.68, "Si and Re_pv at 400 eV": 94.4, "Si_sv_GW and Re_sv_GW at 900 eV": 202.3}, "error_in_%": {"Si and Re at 400 eV": -61.3, "Si and Re_pv at 400 eV": -48.3, "Si_sv_GW and Re_sv_GW at 900 eV": 10.8}}, {"distance_Å": 1.0, "all_electrons_eV": 113.2, "VASP_eV": {"Si and Re at 400 eV": 51.24, "Si and Re_pv at 400 eV": 66.06, "Si_sv_GW and Re_sv_GW at 900 eV": 120.8}, "error_in_%": {"Si and Re at 400 eV": -54.8, "Si and Re_pv at 400 eV": -41.7, "Si_sv_GW and Re_sv_GW at 900 eV": 6.7}}, {"distance_Å": 1.1, "all_electrons_eV": 70.23, "VASP_eV": {"Si and Re at 400 eV": 36.99, "Si and Re_pv at 400 eV": 46.31, "Si_sv_GW and Re_sv_GW at 900 eV": 72.85}, "error_in_%": {"Si and Re at 400 eV": -47.3, "Si and Re_pv at 400 eV": -34.1, "Si_sv_GW and Re_sv_GW at 900 eV": 3.7}}, {"distance_Å": 1.2, "all_electrons_eV": 43.48, "VASP_eV": {"Si and Re at 400 eV": 26.33, "Si and Re_pv at 400 eV": 32.04, "Si_sv_GW and Re_sv_GW at 900 eV": 44.44}, "error_in_%": {"Si and Re at 400 eV": -39.4, "Si and Re_pv at 400 eV": -26.3, "Si_sv_GW and Re_sv_GW at 900 eV": 2.2}}, {"distance_Å": 1.3, "all_electrons_eV": 26.38, "VASP_eV": {"Si and Re at 400 eV": 18.1, "Si and Re_pv at 400 eV": 21.43, "Si_sv_GW and Re_sv_GW at 900 eV": 26.93}, "error_in_%": {"Si and Re at 400 eV": -31.4, "Si and Re_pv at 400 eV": -18.8, "Si_sv_GW and Re_sv_GW at 900 eV": 2.1}}, {"distance_Å": 1.4, "all_electrons_eV": 15.1, "VASP_eV": {"Si and Re at 400 eV": 11.47, "Si and Re_pv at 400 eV": 13.32, "Si_sv_GW and Re_sv_GW at 900 eV": 15.49}, "error_in_%": {"Si and Re at 400 eV": -24.1, "Si and Re_pv at 400 eV": -11.8, "Si_sv_GW and Re_sv_GW at 900 eV": 2.6}}, {"distance_Å": 1.5, "all_electrons_eV": 7.455, "VASP_eV": {"Si and Re at 400 eV": 6.023, "Si and Re_pv at 400 eV": 7.023, "Si_sv_GW and Re_sv_GW at 900 eV": 7.686}, "error_in_%": {"Si and Re at 400 eV": -19.2, "Si and Re_pv at 400 eV": -5.8, "Si_sv_GW and Re_sv_GW at 900 eV": 3.1}}, {"distance_Å": 1.6, "all_electrons_eV": 2.278, "VASP_eV": {"Si and Re at 400 eV": 1.773, "Si and Re_pv at 400 eV": 2.295, "Si_sv_GW and Re_sv_GW at 900 eV": 2.389}}, {"distance_Å": 1.8, "all_electrons_eV": -3.284, "VASP_eV": {"Si and Re at 400 eV": -3.316, "Si and Re_pv at 400 eV": -3.205, "Si_sv_GW and Re_sv_GW at 900 eV": -3.259}}, {"distance_Å": 2.0, "all_electrons_eV": -5.227, "VASP_eV": {"Si and Re at 400 eV": -5.212, "Si and Re_pv at 400 eV": -5.198, "Si_sv_GW and Re_sv_GW at 900 eV": -5.216}}, {"distance_Å": 2.2, "all_electrons_eV": -5.47, "VASP_eV": {"Si and Re at 400 eV": -5.454, "Si and Re_pv at 400 eV": -5.455, "Si_sv_GW and Re_sv_GW at 900 eV": -5.462}}]}, "notes_on_the_results": {"doubts": ["At 1.2, 1.4 Å a coupled-cluster amplitude is over 0.25, so one determinant describes the pair poorly, and MP2 and CCSD(T) are less sure there."]}, "run_times": ["a free atom's levels in PySCF, in r²SCAN and then Hartree–Fock, to choose its frozen core, 2 runs (1 atoms): 2 to 19 s each on 16 vCPUs (AMD EPYC).", "all-electron runs of a free atom in PySCF: a search of its configurations in r²SCAN, and then LDA, PBE0, ωB97M-V, Hartree–Fock, MP2 and CCSD(T), 2 runs (1 atoms): 9 to 233 s each on 16 vCPUs (AMD EPYC).", "all-electron runs of the pair at each distance in PySCF: a search of its configurations in r²SCAN, and then LDA, PBE0, ωB97M-V, Hartree–Fock, MP2 and CCSD(T) (2 atoms): 5,852 s on 32 vCPUs (AMD EPYC).", "a search of the pair's configurations, in all-electron Hartree–Fock in PySCF (2 atoms): 2,296 s on 16 vCPUs (AMD EPYC).", "all-electron runs of a free atom in PySCF, from each high-spin filling of its s and d orbitals: r²SCAN, LDA, PBE0, ωB97M-V, Hartree–Fock, MP2 and CCSD(T) (1 atoms): 267 s on 16 vCPUs (Intel Xeon).", "all-electron r²SCAN single points without spin in PySCF, of the pair and its atoms (2 atoms): 206 s on 16 vCPUs (Intel Xeon)."]}